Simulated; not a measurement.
{"material": "amorphous SiO₂/largely crystalline HfO₂ with an oxide layer of 50% Ga and 50% Nb", "family": "dipole layers between amorphous silica and largely crystalline hafnia", "design": {"dopant": "Ga", "codopant": "Nb", "share": 50}, "added_cations_1e14_per_cm2": {"Ga": 3.63, "Nb": 3.63}, "method": "Learned potentials made this structure. NEP89 quenched the two films, and PET-MAD relaxed them, and then, with every mass set to 25 u, melted the middle of the stack at 5000 K, held it at 3200 K for 4.5 ps, cooled it to 1400 K in 9 ps and then to 100 K, and relaxed it. r²SCAN at 500 eV (PAW, Γ point, dipole correction) then relaxed it for up to 12 steps, towards 0.12 eV/Å. Atoms tagged 0 stayed where the potentials put them, and those tagged 2 moved as one body. The undoped stacks' and crystalline oxides' values were calculated beforehand in the DFT code, with the same PAW files. A threshold shift is the vacuum step of a blank, which is the same stack with a layer of HfO₂, less this stack's.", "check_against_measurements": "This method missed its check: for six elements, differences between mean shifts were 0.32 V off, where 0.25 was allowed and predicting no change gives 0.44. That supports a large change's direction, and not its size. The other quantities are unchecked. No measured shift was compared for Ga. No measured shift was compared for Nb.", "limits": "There is no silicon channel, gate metal or fixed charge, and the layer was put at the interface by hand. The potentials have no explicit long-range electrostatics. PET-MAD's energies favour large dipoles more than r²SCAN's do, so it probably exaggerates differences between layers. The slab's free faces can set its gap. The melt's height is fixed by an assumed volume for each oxide, which the added thickness mostly repeats.", "note": "This is one small glass. Its step scatters from glass to glass by 0.6 to 1.2 V, depending on the layer, so only the mean of many is a prediction. A state's shares are as the DFT code divides it among the atoms, and another division would give other shares.", "zero_of_the_shifts": "The blank only adds HfO₂ to HfO₂, which should shift nothing, yet its vacuum step lies 0.26 ± 0.05 V from that of the stack with no layer, for an unknown cause. So the zero of these shifts is unsure by about that much, and those from the blank were mostly more negative than the measured ones. This layer's mean shift is negative from the blank and positive from the stack with no layer, so the calculation doesn't show which way it moves a threshold.", "threshold_shift_of_all_cells_V": {"mean": -0.053, "standard_error": 0.07, "cells": 127, "mean_from_the_stack_with_no_layer": 0.209}, "r2SCAN": {"vacuum_step_hafnia_less_silica_eV": -1.759, "slab_gap_eV": 3.347, "highest_filled_state_shares": {"O": 0.95, "Si": 0.03, "Hf": 0.0, "Ga": 0.02, "Nb": 0.0}, "lowest_empty_state_shares": {"O": 0.32, "Si": 0.0, "Hf": 0.04, "Ga": 0.0, "Nb": 0.63}, "threshold_shift_V": 0.099, "largest_force_left_eV_per_angstrom": 0.115, "dopants": {"Ga": {"effective_coordination_number": 4.06, "oxygen_bond_angstrom": 1.856, "share_of_its_oxygens_on_Si": 0.47, "share_of_its_oxygens_on_Hf": 0.53}, "Nb": {"effective_coordination_number": 4.35, "oxygen_bond_angstrom": 1.894, "share_of_its_oxygens_on_Si": 0.27, "share_of_its_oxygens_on_Hf": 0.47}}, "Si_O_Si_bridges": 40, "oxygens_on_one_Si": 15, "O_O_bonds": 0}, "structure_from_the_learned_potentials": {"cell_angstrom": [10.5, 10.5, 29.0], "elements": "O O O O O O Si O O O O Si O Si O O O O O O Si Si O O O Si O O Si Si O O Si O O O Si Si O O O Si O Si O Si O O O O O Si Si Si O O Si Si O Si O Si O Si O O O Si O O O Si O Hf Hf O O Hf O Hf Hf O O Hf O O Hf O O O O O Hf Hf Hf O O O O O O Hf O Hf O O O Hf O Hf O Hf Hf Hf O O Hf O O O O O O Hf O O O O O O O O Hf O O O Hf Hf O O Hf Hf O O O Ga O O O O O O O Ga O Ga O O Nb Nb Ga O O O O O Nb Nb", "tags": "011100101001001010101011100101000010110010110100011001110010010011011101122211221122222221111111222122221222111221111121211112221121122121222111111111111111111111111111", "positions_angstrom": [[5.513, 0.102, 5.411], [9.838, 0.595, 9.739], [10.376, 6.432, 11.946], [6.022, 7.133, 10.29], [1.048, 9.253, 6.175], [4.401, 6.578, 8.3], [4.31, 3.48, 9.443], [0.268, 1.223, 5.37], [4.428, 0.622, 11.636], [9.171, 1.807, 7.356], [7.974, 6.078, 5.242], [5.37, 1.95, 15.044], [6.774, 4.021, 6.22], [9.333, 6.546, 7.984], [9.274, 2.828, 13.076], [2.059, 8.61, 8.488], [9.827, 8.903, 11.068], [5.366, 3.629, 8.302], [9.342, 6.73, 9.578], [2.837, 3.448, 8.862], [5.02, 7.767, 9.227], [8.251, 4.642, 6.021], [4.732, 3.438, 10.926], [7.997, 7.267, 11.875], [4.482, 2.55, 13.823], [6.03, 10.327, 8.425], [4.247, 4.987, 6.257], [6.405, 0.245, 9.893], [10.263, 1.562, 8.509], [2.396, 8.664, 10.073], [8.074, 7.434, 7.429], [4.642, 2.486, 6.003], [9.298, 1.867, 5.736], [9.106, 3.44, 5.299], [0.133, 0.669, 12.33], [2.879, 0.58, 5.91], [5.99, 0.272, 11.488], [1.385, 6.023, 11.585], [4.71, 0.629, 7.885], [7.489, 8.835, 5.315], [1.983, 9.08, 17.085], [4.408, 0.924, 6.295], [2.073, 7.342, 10.95], [0.092, 10.323, 10.968], [7.22, 0.104, 7.372], [6.309, 5.667, 13.864], [5.75, 8.758, 8.188], [9.016, 5.047, 7.41], [2.831, 7.26, 6.354], [2.177, 2.533, 11.285], [1.654, 9.963, 10.645], [1.318, 0.357, 6.291], [1.547, 7.996, 7.081], [1.622, 3.384, 10.046], [2.041, 5.39, 12.926], [1.397, 4.934, 10.4], [7.268, 7.373, 5.996], [4.265, 6.544, 6.678], [6.245, 9.239, 12.015], [5.257, 3.793, 6.689], [1.049, 0.831, 7.828], [6.446, 7.666, 11.772], [5.643, 7.14, 6.035], [7.098, 10.354, 5.76], [6.834, 4.358, 13.163], [4.007, 8.705, 10.072], [0.276, 7.023, 7.364], [10.362, 1.751, 13.513], [5.659, 6.775, 12.859], [0.313, 2.91, 9.231], [8.124, 0.929, 5.098], [9.379, 7.357, 11.088], [3.526, 2.775, 18.666], [0.342, 1.874, 23.471], [0.342, 7.129, 23.469], [5.595, 3.028, 23.893], [0.291, 4.494, 18.351], [5.522, 3.338, 18.223], [9.096, 8.279, 23.894], [9.093, 9.714, 22.366], [9.002, 3.317, 18.525], [9.163, 9.88, 20.254], [2.087, 8.277, 23.896], [7.342, 7.131, 23.474], [7.342, 0.625, 21.885], [3.841, 0.625, 21.883], [2.092, 4.463, 22.373], [5.592, 8.278, 23.902], [9.092, 5.837, 23.843], [5.596, 4.641, 20.248], [5.443, 9.97, 20.222], [7.244, 9.597, 18.424], [3.966, 6.122, 16.247], [5.377, 8.722, 18.445], [7.298, 0.677, 19.699], [8.92, 7.085, 19.925], [7.346, 3.351, 22.078], [3.842, 5.876, 21.888], [0.345, 5.868, 21.89], [7.005, 1.869, 14.884], [0.344, 3.342, 22.08], [3.842, 7.127, 23.474], [5.589, 0.587, 23.84], [2.091, 9.712, 22.364], [4.767, 0.422, 15.35], [0.342, 8.592, 22.071], [2.095, 5.835, 23.844], [5.594, 4.468, 22.368], [5.131, 5.385, 14.955], [3.686, 1.002, 19.734], [5.846, 7.167, 19.636], [5.592, 9.716, 22.37], [9.096, 4.466, 22.372], [7.348, 5.882, 19.735], [5.645, 1.897, 19.673], [9.075, 4.615, 20.247], [1.641, 3.008, 17.704], [4.009, 10.356, 18.054], [2.09, 3.024, 23.901], [7.334, 4.474, 18.245], [3.842, 3.35, 22.083], [7.557, 1.854, 17.852], [2.152, 5.143, 20.182], [4.007, 5.924, 19.808], [9.866, 10.404, 17.869], [9.091, 0.584, 23.838], [3.843, 8.599, 22.085], [0.342, 0.618, 21.886], [4.449, 5.177, 17.96], [9.038, 1.922, 19.948], [7.341, 5.877, 21.89], [7.471, 6.507, 14.691], [9.175, 8.567, 18.53], [9.092, 3.026, 23.898], [5.59, 5.836, 23.842], [10.363, 5.099, 15.022], [7.342, 1.881, 23.467], [0.246, 5.883, 19.819], [7.341, 8.599, 22.083], [2.091, 0.582, 23.836], [3.841, 1.877, 23.469], [8.823, 0.846, 16.414], [2.176, 9.986, 20.214], [8.061, 9.461, 15.76], [10.085, 8.028, 14.358], [3.825, 2.242, 12.134], [7.93, 7.254, 17.442], [1.467, 1.722, 19.329], [10.221, 7.863, 16.797], [5.139, 2.774, 16.422], [4.785, 7.87, 16.704], [2.408, 4.338, 16.23], [2.225, 1.478, 16.434], [0.028, 0.738, 19.913], [0.612, 7.737, 19.179], [2.068, 8.751, 18.885], [10.133, 2.424, 17.113], [2.162, 9.638, 14.708], [3.132, 10.476, 16.158], [8.53, 7.704, 15.646], [7.497, 2.674, 13.22], [1.165, 2.692, 13.961], [3.523, 7.706, 19.089], [6.956, 1.352, 12.124], [9.928, 0.888, 14.819], [2.22, 6.754, 15.314], [1.086, 8.218, 15.423], [1.4, 4.496, 14.541]]}, "structure_after_r2SCAN": {"cell_angstrom": [10.5, 10.5, 29.0], "elements": "O O O O O O Si O O O O Si O Si O O O O O O Si Si O O O Si O O Si Si O O Si O O O Si Si O O O Si O Si O Si O O O O O Si Si Si O O Si Si O Si O Si O Si O O O Si O O O Si O Hf Hf O O Hf O Hf Hf O O Hf O O Hf O O O O O Hf Hf Hf O O O O O O Hf O Hf O O O Hf O Hf O Hf Hf Hf O O Hf O O O O O O Hf O O O O O O O O Hf O O O Hf Hf O O Hf Hf O O O Ga O O O O O O O Ga O Ga O O Nb Nb Ga O O O O O Nb Nb", "tags": "011100101001001010101011100101000010110010110100011001110010010011011101122211221122222221111111222122221222111221111121211112221121122121222111111111111111111111111111", "positions_angstrom": [[5.513, 0.102, 5.411], [9.809, 0.595, 9.726], [10.326, 6.447, 11.936], [6.046, 7.093, 10.206], [1.048, 9.253, 6.175], [4.401, 6.578, 8.3], [4.311, 3.418, 9.432], [0.268, 1.223, 5.37], [4.257, 0.478, 11.586], [9.171, 1.807, 7.356], [7.974, 6.078, 5.242], [4.998, 1.918, 15.078], [6.774, 4.021, 6.22], [9.333, 6.546, 7.984], [8.94, 2.749, 13.024], [2.059, 8.61, 8.488], [9.674, 8.895, 11.061], [5.366, 3.629, 8.302], [9.305, 6.717, 9.58], [2.837, 3.448, 8.862], [5.008, 7.767, 9.208], [8.251, 4.642, 6.021], [4.716, 3.265, 10.91], [7.909, 7.17, 11.896], [4.216, 2.449, 13.776], [6.03, 10.327, 8.425], [4.247, 4.987, 6.257], [6.347, 0.208, 9.924], [10.263, 1.562, 8.509], [2.367, 8.65, 10.082], [8.074, 7.434, 7.429], [4.642, 2.486, 6.003], [9.298, 1.867, 5.736], [9.106, 3.44, 5.299], [-0.053, 0.633, 12.334], [2.879, 0.58, 5.91], [5.829, 0.148, 11.491], [1.327, 6.017, 11.564], [4.71, 0.629, 7.885], [7.489, 8.835, 5.315], [1.402, 9.137, 17.029], [4.408, 0.924, 6.295], [2.045, 7.327, 10.958], [-0.009, 10.288, 10.968], [7.22, 0.104, 7.372], [5.889, 5.621, 13.846], [5.75, 8.758, 8.188], [9.016, 5.047, 7.41], [2.831, 7.26, 6.354], [2.071, 2.511, 11.247], [1.554, 9.903, 10.679], [1.318, 0.357, 6.291], [1.547, 7.996, 7.081], [1.587, 3.396, 10.008], [1.911, 5.34, 12.916], [1.357, 4.941, 10.368], [7.268, 7.373, 5.996], [4.265, 6.544, 6.678], [6.127, 9.121, 12.002], [5.257, 3.793, 6.689], [1.049, 0.831, 7.828], [6.357, 7.557, 11.726], [5.643, 7.14, 6.035], [7.098, 10.354, 5.76], [6.454, 4.251, 13.319], [3.984, 8.665, 10.081], [0.276, 7.023, 7.364], [10.043, 1.699, 13.494], [5.426, 6.641, 12.671], [0.282, 2.932, 9.192], [8.124, 0.929, 5.098], [9.284, 7.333, 11.092], [2.945, 2.798, 18.615], [-0.291, 1.879, 23.432], [-0.29, 7.134, 23.43], [4.962, 3.032, 23.853], [-0.307, 4.496, 18.317], [4.938, 3.353, 18.21], [8.463, 8.283, 23.855], [8.46, 9.719, 22.326], [8.411, 3.311, 18.5], [8.537, 9.875, 20.217], [1.454, 8.281, 23.856], [6.709, 7.135, 23.435], [6.709, 0.629, 21.845], [3.208, 0.629, 21.843], [1.459, 4.468, 22.333], [4.96, 8.283, 23.862], [8.46, 5.841, 23.803], [4.966, 4.639, 20.215], [4.818, 9.968, 20.192], [6.627, 9.589, 18.399], [3.438, 6.137, 16.184], [4.77, 8.733, 18.434], [6.708, 0.682, 19.645], [8.295, 7.084, 19.842], [6.713, 3.356, 22.038], [3.209, 5.881, 21.848], [-0.288, 5.872, 21.85], [6.658, 1.821, 14.986], [-0.289, 3.346, 22.041], [3.209, 7.132, 23.434], [4.956, 0.591, 23.8], [1.458, 9.716, 22.325], [4.349, 0.43, 15.447], [-0.291, 8.596, 22.032], [1.462, 5.839, 23.804], [4.961, 4.472, 22.329], [4.616, 5.478, 14.854], [3.067, 1.023, 19.7], [5.232, 7.155, 19.578], [4.959, 9.72, 22.331], [8.463, 4.47, 22.332], [6.731, 5.874, 19.723], [5.038, 1.893, 19.64], [8.465, 4.618, 20.215], [1.063, 3.02, 17.649], [3.4, 10.363, 18.051], [1.457, 3.028, 23.861], [6.744, 4.485, 18.23], [3.21, 3.354, 22.044], [6.991, 1.847, 17.851], [1.53, 5.143, 20.143], [3.378, 5.926, 19.757], [9.269, 10.433, 17.866], [8.458, 0.589, 23.799], [3.21, 8.603, 22.046], [-0.291, 0.622, 21.847], [3.881, 5.207, 17.912], [8.458, 1.928, 19.932], [6.708, 5.882, 21.851], [7.007, 6.503, 14.669], [8.576, 8.581, 18.459], [8.46, 3.031, 23.858], [4.958, 5.841, 23.803], [9.952, 5.065, 14.751], [6.71, 1.885, 23.428], [-0.374, 5.89, 19.775], [6.708, 8.603, 22.044], [1.458, 0.586, 23.797], [3.208, 1.881, 23.429], [8.288, 0.906, 16.308], [1.522, 9.997, 20.166], [7.526, 9.536, 15.686], [9.591, 8.102, 14.29], [3.683, 2.115, 12.064], [7.374, 7.324, 17.322], [0.873, 1.745, 19.284], [9.677, 7.908, 16.714], [4.695, 2.845, 16.366], [4.155, 7.912, 16.678], [1.878, 4.353, 16.217], [1.726, 1.488, 16.403], [-0.57, 0.72, 19.843], [0.006, 7.733, 19.12], [1.45, 8.767, 18.824], [9.553, 2.452, 17.053], [1.728, 9.638, 14.663], [2.644, 10.488, 16.126], [8.017, 7.785, 15.559], [7.176, 2.608, 13.266], [0.828, 2.656, 13.935], [2.893, 7.713, 19.075], [6.708, 1.21, 12.262], [9.532, 0.857, 14.794], [1.685, 6.767, 15.278], [0.585, 8.259, 15.361], [1.031, 4.482, 14.441]]}, "run_times": ["melt and quench of 2 cells with the learned potential PET-MAD, 64 runs (168 atoms): 3,096 to 5,842 s each on 4 vCPUs (AMD EPYC, Intel Xeon).", "r²SCAN relaxation, 127 runs (168 atoms): 116 to 860 s each on 16 vCPUs (AMD EPYC, Intel Xeon).", "HSE06 single point, 4 runs (168 atoms): 423 to 811 s each on 16 vCPUs (AMD EPYC, Intel Xeon)."]}